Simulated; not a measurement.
{"step": "cyclo[CH(O)CHCHCHCH]* → CHCHCHCHCHO*", "face": "Ir(111)", "about": "Part of a network of reactions for the thermal atomic layer deposition of Ir on itself. The slab was cut from the crystal at rev-vdW-DF2's lattice (a = 3.859 Å), and is 11.1 Å thick, with its lowest 67% of atoms held. In rev-vdW-DF2's tests of this slab with Cl, CO and an adatom, a finer k-mesh than the energies' moved an energy of adsorption by up to 0.02 eV (1.0%), a wider cell (where the site was the same) by 0.05 eV (2.3%), and more held layers by 0.06 eV (2.9%), where the percentages are of those energies' mean size.", "method": "Plane-wave PAW DFT in our DFT code. rev-vdW-DF2 made the structures and vibrations, from starts that learned potentials proposed, and r²SCAN+rVV10, optB88-vdW and RPBE are single points on those structures. optB88-vdW is close kin to rev-vdW-DF2, so their agreement shows little, and RPBE has no dispersion, so it binds large fragments too weakly. A star marks what is adsorbed. Each fragment is alone in its cell on a clean face, where a film that grows is crowded and rough. Energies are electronic, with no zero-point energy unless they say so. The slab is Ir96, with its lowest 64 atoms held, in a cell of 1.03 nm² by 27.5 Å, with a dipole correction. Its k-mesh is 2×2 shifted for structures and 3×3 shifted for energies, which are extrapolated from a Gaussian smearing of 0.2 eV. Each energy had a search for lower electronic states. rev-vdW-DF2's also tested for a magnet, and the other methods have spin only where it found one. Wavenumbers are with the slab held still, so by the reduced mass the stretch of a bond to one of its atoms is too low, by up to about half where that atom is much the lighter. Reactants and products are each at their lowest found, and apart, from runs that aren't among those timed here. Atoms count as bonded within 1.22 times the sum of their covalent radii plus 0.1 Å, and hollows of different stacking aren't told apart.", "search": "The learned potential PET-MAD began 18 scans and 40 guesses with the bonds half made, and refined the lowest, which it also tried at 24 other places. Another learned potential climbed from 32 copies of the lowest tops. DFT tried 1 of the lowest paths, and a lower one may exist. Moves between sites and conformers are taken to be faster than the step. One calculator jumped between all these structures, which is the likely cause of any warning on its trajectory's energy.", "known_errors": ["Against 15 barriers of small molecules on Ru, Rh, Ir and NiAl, derived from measurements (three are those of functionals that match molecular beams, one of them RPBE), the mean absolute error was 0.41 eV (46% of the mean size) in rev-vdW-DF2, 0.50 (55%) in r²SCAN+rVV10, 0.35 (39%) in optB88-vdW and 0.16 (18%) in RPBE. On average rev-vdW-DF2 put the 7 from the gas 0.56 eV (77%) too low, the 5 splittings on the surface 0.29 eV (31%) too low and the 3 recombinations 0.28 eV (22%) too high. In rev-vdW-DF2, 29 differences between them of over 0.2 eV (0.87 on average) were 58% off, and 86% had the right sign. So rev-vdW-DF2 missed our pass mark (0.2 eV and 25%, with differences under 50% off and 85% right in sign). RPBE met it. Trends between faces are barely tested. No measured case had a halogen, a precursor or a large ligand, or was on Mo or a silicide.", "A random 162 steps were searched again on PET-MAD alone, about three times as hard and from another seed. In rev-vdW-DF2 its top was over 0.1 eV lower (about 14% of a typical barrier) in 24, and that much higher in 11. Only 10 of the lower ones were converged saddles that lead to the products, and those were at most 0.5 eV lower.", "As a test of the program alone, VASP made r²SCAN+rVV10 single points on the same structures for 1099 steps of smaller fragments without spin. Its barriers differed from our DFT code's by a mean 0.004 eV (0.6% of their mean size), and by at most 0.03."], "outcome": "The top is a saddle that was converged on DFT's forces, with a negative curvature along its mode. DFT relaxations from its two sides gave the structures before and after it. Those could stop at 0.05 eV/Å, so either may be a shelf and no true minimum.", "top_above_the_reactants_eV": {"rev-vdW-DF2": 0.77, "r²SCAN+rVV10": 0.79, "optB88-vdW": 0.77, "RPBE": 0.78, "range": "0.02 eV, 3% of their mean size (0.02 eV without RPBE)"}, "reaction_energy_eV": {"rev-vdW-DF2": -0.13, "r²SCAN+rVV10": -0.17, "optB88-vdW": -0.09, "RPBE": -0.05, "range": "0.12 eV, 109% of their mean size (0.08 eV without RPBE)", "signs": "agree"}, "rates": {"about": "By transition-state theory, at kT/h over the highest in free energy of the top and the two sides, with no tunnelling, diffusion or count of equivalent paths. Where two fragments meet, a constant is per site, and is to be multiplied by both coverages. The adsorbate's atoms vibrate harmonically on a rigid slab, with imaginary modes and those under 50 cm⁻¹ raised to that, which understates the entropy of what is loosely bound.", "°C": [200, 300, 400], "forward": {"rev-vdW-DF2_zero_point_change_to_the_top_eV": -0.08, "rev-vdW-DF2_prefactor_over_the_top_at_300_°C_per_s": "1.3e+13", "log10_rate_constant_per_s": {"rev-vdW-DF2": [5.7, 7.1, 8.0], "r²SCAN+rVV10": [5.5, 6.9, 7.9], "optB88-vdW": [5.7, 7.1, 8.1], "RPBE": [5.6, 7.0, 8.0], "range": [0.2, 0.2, 0.2], "range_without_RPBE": [0.2, 0.2, 0.2]}}, "backward": {"rev-vdW-DF2_zero_point_change_to_the_top_eV": -0.04, "rev-vdW-DF2_prefactor_over_the_top_at_300_°C_per_s": "1.6e+13", "log10_rate_constant_per_s": {"rev-vdW-DF2": [3.9, 5.6, 6.8], "r²SCAN+rVV10": [3.3, 5.0, 6.3], "optB88-vdW": [4.4, 6.0, 7.1], "RPBE": [4.7, 6.2, 7.3], "range": [1.4, 1.2, 1.0], "range_without_RPBE": [1.1, 1.0, 0.8]}}}, "in_rev-vdW-DF2": {"apart": {"cyclo[CH(O)CHCHCHCH]*": "O to 1 Ir; C to 1 Ir (×4)", "CHCHCHCHCHO*": "C to 2 Ir; C to 1 Ir (×4); O to 1 Ir"}, "along_the_path": {"before": {"eV_against_the_top_on_the_structures_mesh": -0.76, "parting_C2–C10_Å": 1.55, "bonded": "O to 1 Ir; C to 1 Ir (×4)"}, "top": {"eV_against_the_top_on_the_structures_mesh": 0.0, "parting_C2–C10_Å": 2.16, "bonded": "O to 1 Ir; C to 1 Ir (×4)"}, "after": {"eV_against_the_top_on_the_structures_mesh": -0.66, "parting_C2–C10_Å": 3.06, "bonded": "O to 1 Ir; C to 1 Ir (×3); C to 2 Ir"}}, "at_the_top": {"bonds_to_the_slab_Å": {"O1–Ir(s)": [2.08], "C4–Ir(s)": [2.1], "C6–Ir(s)": [2.23], "C8–Ir(s)": [2.21], "C10–Ir(s)": [2.0]}, "own_bonds_Å": {"O1–C2": 1.29, "C2–C4": 1.5, "C4–C6": 1.49, "C6–C8": 1.44, "C8–C10": 1.47}, "bader_charge_e": -0.46, "bader_charges_e": {"O1": -1.03, "C2": 0.74, "C4": -0.09, "C6": -0.08, "C8": -0.08, "C10": -0.21}, "work_function_eV": {"clean": 5.75, "with_it": 4.71}, "d_band_centre_of_the_bonded_atoms_when_clean_eV": -2.13, "largest_move_of_a_slab_atom_Å": 0.22, "wavenumbers_cm-1": "398i 127 154 172 325 364 374 430 467 534 590 617 690 756 820 844 897 916 954 974 996 1075 1143 1213 1269 1295 1326 1344 2893 2952 3004 3048 3071", "structure_Å": "O1 0.00 0.00 2.13; C2 0.13 1.21 2.56; H3 -0.19 1.34 3.62; C4 1.22 2.14 2.09; H5 2.17 1.90 2.58; C6 0.82 3.57 2.21; H7 1.50 4.29 2.67; C8 -0.60 3.80 2.22; H9 -1.01 4.64 2.78; C10 -1.40 2.60 1.95; H11 -2.28 2.41 2.59; Ir(s) 0.11 -0.38 0.09; Ir(s) 1.51 1.95 0.02; Ir(s) 0.14 4.33 0.22; Ir(s) -1.32 1.98 0.05"}}, "run_times": ["a search for a fragment's poses with the learned potential PET-MAD (107 atoms): 708 s on 16 vCPUs (AMD EPYC).", "a search for a step's saddles with the learned potential PET-MAD (107 atoms): 934 s on 16 vCPUs (AMD EPYC).", "rev-vdW-DF2 search for a saddle and its ends in our DFT code, with the learned potential PET-MAD choosing the steps (107 atoms): 567 s on 16 vCPUs (AMD EPYC).", "rev-vdW-DF2 relaxation of a slab in our DFT code (96 atoms): 58 s on 16 vCPUs (AMD EPYC).", "rev-vdW-DF2 single point on a slab in our DFT code, with a search for lower electronic states, 3 runs (96 to 107 atoms): 30 to 693 s each on 16 vCPUs (AMD EPYC).", "r²SCAN+rVV10 single point on a slab in our DFT code, with a search for lower electronic states, 2 runs (96 to 107 atoms): 206 to 413 s each on 16 vCPUs (AMD EPYC).", "optB88-vdW single point on a slab in our DFT code, with a search for lower electronic states, 2 runs (96 to 107 atoms): 52 to 121 s each on 16 vCPUs (AMD EPYC).", "RPBE single point on a slab in our DFT code, with a search for lower electronic states, 2 runs (96 to 107 atoms): 39 to 115 s each on 16 vCPUs (AMD EPYC).", "searches for saddles and their ends with a learned potential, and not DFT (107 atoms): 5 s on one shared H100.", "rev-vdW-DF2 force constants of an adsorbate by finite differences in our DFT code, 2 runs (107 atoms): 892 to 1,187 s each on 16 vCPUs (AMD EPYC)."]}